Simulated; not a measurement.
{"film": "amorphous InGaZnO₄", "defect": "an oxygen vacancy", "series": "Oxygen vacancies in amorphous InGaZnO₄, from site to site", "method": "Plane-wave PAW DFT in our DFT code, at the one k-point (¼, ¼, ¼) and at the film's own fixed lattice. r²SCAN found the structures, with the middle of a smooth cutoff at 330 eV in the searches and then at 540 eV. HSE06, DD-PBE0 and HISS are single points at those structures, at 510 eV. DD-PBE0 has 1/ε∞ = 0.276 of exact exchange, by the film's calculated ε∞, and HISS is a double range-separated hybrid. An even number of electrons was relaxed without spin, and then tested for a lower magnetic state in r²SCAN, but in the hybrids only at saddles with a narrow gap. \"HSE06, relaxed\" is no single point, but has each structure converged again in HSE06. At each charge DFT relaxed starting structures about the site, and for a full shell that stayed there a learned potential proposed more. The lowest form at the site was taken, which needn't be the lowest in the cell. Where hops were searched, it then settled, step by step, into any lower minimum that it reaches with its electrons kept, either over less than 0.2 eV or, if that minimum is no hop away, by a way no higher than its lowest hop. Values are for the settled form unless they say otherwise. A vacancy lies at that O site of the perfect film which is left over when all O are matched to those by the least movement, so it can move while trapped electrons stay on some of the same metals. An ionised one often settles at another site, and its main level then includes that move. Annealing, which wasn't done, would let an ionised one find lower sites and the glass close up further about it, and so raise its levels. A formation energy has the Fermi level at the conduction edge, counts O from ½O₂ and H from ½H₂ at rest, and has Kumagai and Oba's correction for a charge's images. A level (q/q′) is the Fermi level at which those charges tie. Levels are counted from the same method's conduction edge in the perfect cell, with its atoms at rest, so a negative one is in the gap and a positive one in the band. That edge is at Γ, from a 2×2×2 mesh. Electrons that spread over more than a quarter of the atoms are the band's, and give no value. Atoms' shares and charges, lengths and harmonic wavenumbers are r²SCAN's. A free energy adds the ideal gas and three modes for each atom that comes or goes, and no other change in the film's vibrations or edges. To see whether the glass itself had relaxed, each full shell's form was undone, with any missing O put back in the best of up to 25 holes. A form one hop away wasn't, and may include such a gain. It's the end of one of the lowest few hops, and others may end lower. In, Ga and Zn count as bonded to O within 2.65, 2.35 and 2.5 Å, and to H within 2.45, 2.2 and 2.25. A bond to O is broken or made if it passes that by 0.15 Å on both sides. Coordinates are in Å from the O, the vacant site, the H or the middle of two H.", "film's_making": "The film is modelled by 8 cubic, periodic and stoichiometric cells of 168 atoms, with no surface and no hydrogen of their own. A learned potential cooled each from a melt, at 10 K/ps from 1,900 to 700 K, at no pressure. r²SCAN relaxed the cells to zero pressure, though a cube keeps a shear stress of about 1 GPa, and aged them: it put a vacancy (neutral, and +2) or a proton at each O, or a hydride beside each metal atom, relaxed, undid that and relaxed again, and kept any form that was over 0.04 eV lower with no O–O or metal–metal bond. A wider search can still find lower ones. A sputtered or ALD film isn't made so, and its structure may differ.", "known_errors": "At 34 sites r²SCAN's search was repeated with twice the effort and another seed. Of their 60 forms, 49 kept their energy within 0.05 eV. Seven came out lower, by up to 0.4 eV (about 30% of r²SCAN's gap), and four higher, by up to 0.75. Forms in five compositions were relaxed again in cells eight times as large, in r²SCAN at the lower cutoff and with no new search. Some bare vacancies then gave their electrons to the band, and fell by 0.4 to 1.5 eV (30% of r²SCAN's gap or more), so the small cell can hold forms that a film wouldn't. They were all three neutral ones whose filled level lay within 0.3 eV of the conduction edge, three of 13 from there to 0.7, and seven of nine at +1 within 0.6, but none of 13 deeper forms. With electrons kept at the defect, 39 levels moved by 0.05 eV (root mean square; 4% of that gap), and 81 formation energies by 0.06, but 20 others, in which more than five atoms move over 0.5 Å, by 0.18 (15%). At the same structures, 16 r²SCAN levels differed in VASP by 0.04 eV, and 40 formation energies by 0.07 (root mean squares; 3 and 5% of the gap). From each method's conduction edge, 29 levels lay on average 0.57 eV higher in r²SCAN than in the RPA with G₀W₀'s edge, and 0.40 higher in HSE06 (19 and 14% of G₀W₀'s gap). DD-PBE0's and HISS's differed from the RPA's by 2 and 5% of it (root mean squares), though their gaps are 17% wider. Where the ionised vacancy barely stays at its site, how far it settles depends on the search. ", "lab_check": "We found no measured thermodynamic level or formation energy of this defect in an amorphous film, so those and their trends with composition are unchecked. In crystalline ZnO, each method makes the vacancy deep, with no stable +1 charge, as is observed. Its filled level's depth there was 32% (1.0 eV) less than its absorption peak's energy in HSE06, which misses our bar of 0.8 eV, and 9 to 11% less in DD-PBE0 and HISS. With no bar set, 53 neutral vacancies' filled levels in amorphous InGaZnO₄ were compared with the mean optical depths of states in two sorts of transistor, which were put down to vacancies only by comparison with DFT. On average HSE06's were 17 and 31% too shallow, DD-PBE0's 36 and 13% too deep, and HISS's within 15%. HSE06's gap of amorphous InGaZnO₄ is 21% under measured ones, and DD-PBE0's and HISS's are 8 to 9% over.", "cell": {"atoms": "In24 Ga24 Zn24 O96", "side_Å": 12.84, "film's_density_g/cm³": 5.84}, "site": "cell 5, site 96 (InGa2Zn), an O that was chosen at random, apart from its cell's others", "that_O_in_the_perfect_film": {"its_metals_(and_how_many_O_each_has)": "Ga at 1.86 Å (4 O), Ga at 1.90 Å (4 O), Zn at 2.06 Å (5 O), In at 2.29 Å (6 O)", "Bader_charge_e": -1.31, "electron's_potential_energy_over_the_mean_at_O_eV": -0.45, "atoms_within_3.5_Å_xyz": "O 0.00 0.00 0.00; Ga -1.58 -0.71 0.68; Ga 0.02 1.75 -0.72; Zn 1.36 -0.90 -1.26; In 1.58 0.71 1.49; O 2.28 0.80 -0.48; O -0.20 -1.74 -2.16; O 0.31 2.66 0.87; O -2.40 0.86 1.20; O -1.28 -1.48 2.29; O -1.72 2.19 -1.22; O -2.56 -1.65 -0.57; O 1.87 -1.11 2.49; O 0.27 1.13 3.11; O 0.93 2.41 -2.21; Ga -1.31 -2.95 -1.31"}, "cell's_gap_eV": {"r²SCAN": 1.36, "HSE06": 2.48, "DD-PBE0": 3.43, "HISS": 3.39, "HSE06, relaxed": 2.52}, "calculated_static_permittivity_in_the_correction": 13.1, "charges": [{"charge": "+2", "starting_structures": "28, of which 3 went to another place or bonding", "has_settled_at_another_O_site": {"its_metals_(and_how_many_O_each_has)": "In at 2.04 Å (4 O), Zn at 2.08 Å (5 O), In at 2.10 Å (6 O)", "Bader_charge_e": -1.28, "electron's_potential_energy_over_the_mean_at_O_eV": 0.23}, "from_the_chosen_site_Å": 2.47, "film's_change": {"furthest_move": "O by 1.50 Å", "move_over_0.5_Å": "6 O, 1 In, 1 Zn and 1 Ga", "bonds_broken": "3 In–O and 4 Zn–O", "bonds_made": "3 In–O, 1 Ga–O and 1 Zn–O"}, "atoms_within_3.5_Å_xyz": "O -1.18 -0.49 0.18; In -0.75 0.01 2.10; Ga -2.25 0.91 -0.31; Zn -1.28 -2.27 -0.54; O -1.22 1.74 -1.67; O 2.55 -0.85 0.41; Ga 0.00 0.92 -2.82; In 2.81 0.90 -0.55; O 1.09 0.80 2.72; O -2.03 1.86 1.31; O 1.73 1.26 -2.26; O -0.55 -0.82 -3.12; O 0.29 -3.09 -1.12", "formation_energy_eV": {"r²SCAN": 3.03, "HSE06": 3.18, "DD-PBE0": 4.01, "HISS": 4.15, "HSE06, relaxed": 3.28}, "of_which_the_images'_correction_in_r²SCAN_eV": 0.18, "a_lower_form_one_hop_away": {"hop": "the vacancy moves", "barrier_in_r²SCAN_eV": 0.46, "formation_energy_eV": {"r²SCAN": 2.0, "HSE06": 2.28, "DD-PBE0": 3.14, "HISS": 3.43, "HSE06, relaxed": 2.37}}, "formation_energy_at_the_chosen_site,_before_it_settles_eV": {"r²SCAN": 3.39, "HSE06": 3.69, "DD-PBE0": 4.56, "HISS": 4.85, "HSE06, relaxed": 3.77}}, {"charge": "+1", "starting_structures": "3, of which 1 gave electrons to the conduction band", "trapped_electrons": {"of_the_highest_filled_level": "Ga with 3 O has 26% (and gains 0.45 e), In with 5 O has 6% (and gains 0.10 e)", "closest_of_those_metals": "Ga–In at 3.41 Å, against 3.56 in the perfect film"}, "film's_change": {"furthest_move": "O by 0.60 Å", "move_over_0.5_Å": "1 O", "bonds_broken": "1 In–O and 1 Zn–O", "bonds_made": "1 In–O"}, "trapped_electrons'_Kohn–Sham_level_eV": {"r²SCAN": -0.3, "HSE06": -0.72, "DD-PBE0": -1.53, "HISS": -1.17, "HSE06, relaxed": -0.93}, "formation_energy_eV": {"r²SCAN": 4.33, "HSE06": 4.51, "DD-PBE0": 4.99, "HISS": 5.35, "HSE06, relaxed": 4.55}, "of_which_the_images'_correction_in_r²SCAN_eV": 0.11}, {"charge": "0", "starting_structures": "33, of which 3 gave electrons to the conduction band", "trapped_electrons": {"of_the_highest_filled_level": "Ga with 3 O has 18% (and gains 0.64 e), Ga with 4 O has 15% (and gains 0.52 e)", "closest_of_those_metals": "Ga–Ga at 2.71 Å, against 3.26 in the perfect film"}, "film's_change": {"furthest_move": "Ga by 0.34 Å"}, "atoms_within_3.5_Å_xyz": "Ga -1.34 -0.54 0.51; Ga -0.04 1.53 -0.68; Zn 1.41 -0.94 -1.34; O 2.09 0.65 -0.39; In 1.56 0.75 1.62; O -0.20 -1.69 -2.12; O 0.29 2.57 0.88; O -2.39 0.87 1.21; O -1.21 -1.44 2.13; O -2.52 -1.58 -0.57; O -1.74 2.22 -1.20; O 0.91 2.34 -2.13; O 1.84 -1.12 2.52; O 0.23 1.11 3.19; Ga -1.34 -2.92 -1.28", "trapped_electrons'_Kohn–Sham_level_eV": {"r²SCAN": -0.87, "HSE06": -1.51, "DD-PBE0": -2.37, "HISS": -2.09, "HSE06, relaxed": -1.56}, "formation_energy_eV": {"r²SCAN": 4.21, "HSE06": 4.09, "DD-PBE0": 4.18, "HISS": 4.67, "HSE06, relaxed": 4.09}}], "level_(+2/0)_from_the_conduction_edge_eV": {"r²SCAN": 0.59, "HSE06": 0.46, "DD-PBE0": 0.08, "HISS": 0.26, "HSE06, relaxed": 0.41}, "that_level_with_the_lower_forms_one_hop_away_eV": {"r²SCAN": 1.11, "HSE06": 0.91, "DD-PBE0": 0.52, "HISS": 0.62, "HSE06, relaxed": 0.86}, "stable_charge_at_the_conduction_edge,_before_any_hop": {"r²SCAN": "+2", "HSE06": "+2", "DD-PBE0": "+2", "HISS": "+2", "HSE06, relaxed": "+2"}, "those_methods_agree_on_it": true, "levels_with_every_charge_at_the_chosen_site_eV": {"(+2/0)": {"r²SCAN": 0.41, "HSE06": 0.2, "DD-PBE0": -0.19, "HISS": -0.09, "HSE06, relaxed": 0.16}, "(+2/+1)": {"r²SCAN": 0.95, "HSE06": 0.82, "DD-PBE0": 0.43, "HISS": 0.5, "HSE06, relaxed": 0.78}, "(+1/0)": {"r²SCAN": -0.12, "HSE06": -0.41, "DD-PBE0": -0.81, "HISS": -0.68, "HSE06, relaxed": -0.46}}, "correlation_energy_U_there,_the_second_electron's_level_less_the_first's_eV": {"r²SCAN": -1.07, "HSE06": -1.23, "DD-PBE0": -1.24, "HISS": -1.18, "HSE06, relaxed": -1.24}, "repeats": [{"method": "Exact exchange with RPA correlation in our DFT code, on r²SCAN's orbitals, with a screening cutoff of 200 eV and at the same k-point and structures. The program warns of so coarse a mesh, but in one InGaZnO₄ cell a 2×2×2 one moved a level and two barriers by under 0.01 eV (about 1% of a barrier). The gap and the edge are G₀W₀'s, on r²SCAN, with a 2×2×2 mesh and a screening cutoff of 100 eV, and the images' correction is r²SCAN's.", "cell's_gap_eV": 2.97, "level_(+2/0)_from_the_conduction_edge_eV": 0.08}], "notes": ["At charge +1, in r²SCAN, the highest filled level lies over the conduction edge or within 0.6 eV of it, so in a larger cell the band may take its electrons."], "note_on_the_runs": "A run of rough relaxations has up to four, with the time of all and the steps of the longest.", "run_times": ["rough r²SCAN relaxations of a search, in our DFT code, 8 runs (167 to 168 atoms): 52 to 506 s each on 4 vCPUs (AMD EPYC).", "relaxations with a learned potential, and not DFT, 2 runs (167 atoms): 7 to 10 s each on one shared H100.", "rough r²SCAN relaxations of a search, in our DFT code, 27 runs (167 to 168 atoms): 35 to 565 s each on 8 vCPUs (AMD EPYC, Intel Xeon).", "r²SCAN relaxation and single point, in our DFT code, 4 runs (167 atoms): 196 to 296 s each on 8 vCPUs (AMD EPYC).", "single points in HSE06, DD-PBE0, HISS, with the search for lower states, in our DFT code, 5 runs (167 to 168 atoms): 38 to 140 s each on one H200.", "HSE06 relaxation and single point, in our DFT code, 5 runs (167 to 168 atoms): 19 to 63 s each on one H200.", "the molecule O₂ in each method, in our DFT code (2 atoms): 231 s on 8 vCPUs (AMD EPYC).", "r²SCAN force constants by finite differences, in our DFT code (168 atoms): 192 s on 8 vCPUs (AMD EPYC).", "single point with r²SCAN, then GW, in our DFT code (168 atoms): 38 s on one H200.", "single point with r²SCAN, then the RPA, in our DFT code, 2 runs (167 atoms): 85 to 88 s each on one H200.", "r²SCAN relaxation and single point, in our DFT code (168 atoms): 12 s on one H200.", "single points in r²SCAN, HSE06, DD-PBE0, HISS, with the search for lower states, in our DFT code (168 atoms): 130 s on one H100.", "single points in HSE06, with the search for lower states, in our DFT code (168 atoms): 35 s on one H200."]}